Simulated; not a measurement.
{"formula": "C8H8Cl2O4S", "space_group": "P-1", "property": "band gap", "method": {"name": "HSE06, without phonons or spin–orbit coupling, but for the values that name the coupling", "program": "dft", "known_error": "In our tests on crystals of molecules or rare-gas atoms, HSE06's gap was 2 to 4.6 eV narrower than our G₀W₀'s and 3.8 narrower than one measured band gap, though 0.3 above one edge of absorption."}, "notes": ["HSE06's band edges were sought on its k-mesh, at points where the ground state's bands lie at or near their edges, and where its own levels pointed to a narrower gap. So a place that symmetry doesn't fix is usually taken from those bands, and is only rough.", "Coordinates of k are in the reciprocal axes of the conventional cell."], "structure": {"cell": {"a": 7.386, "b": 7.548, "c": 9.466, "alpha": 84.02, "beta": 85.15, "gamma": 73.16}, "sites": [["C", "2i", 0.0345, 0.3018, 0.1442], ["C", "2i", 0.0411, 0.1411, 0.2548], ["C", "2i", 0.1053, 0.7931, 0.2268], ["C", "2i", 0.1541, 0.8972, 0.7271], ["C", "2i", 0.1882, 0.9616, 0.2184], ["C", "2i", 0.2778, 0.6716, 0.3077], ["C", "2i", 0.3165, 0.8554, 0.3369], ["C", "2i", 0.4123, 0.8976, 0.8558], ["H", "2i", 0.0679, 0.1838, 0.3565], ["H", "2i", 0.0825, 0.745, 0.1275], ["H", "2i", 0.0991, 0.4441, 0.8997], ["H", "2i", 0.2512, 0.8138, 0.6494], ["H", "2i", 0.2678, 0.9785, 0.1179], ["H", "2i", 0.3941, 0.0472, 0.8517], ["H", "2i", 0.4812, 0.8271, 0.9515], ["H", "2i", 0.4992, 0.842, 0.7621], ["O", "2i", 0.0833, 0.5425, 0.8175], ["O", "2i", 0.1288, 0.286, 0.0305], ["O", "2i", 0.2318, 0.8637, 0.8609], ["O", "2i", 0.3958, 0.8979, 0.4265], ["S", "2i", 0.1056, 0.1412, 0.6559], ["Cl", "2i", 0.2485, 0.5122, 0.4502], ["Cl", "2i", 0.4629, 0.5621, 0.1828]], "relaxed_in": "r²SCAN+rVV10", "starting_structure": "a measured one from the Crystallography Open Database"}, "values": {"band_gap_eV": 4.33, "gap_type": "indirect, but nearly direct", "valence_top_at": "near k = (0.24, −0.14, 0.5)", "conduction_bottom_at": "zone-boundary point k = (0, 0.5, 0)", "least_direct_gap_eV": 4.36, "least_direct_gap_at": "near k = (−0.06, 0.14, 0.3)", "band_gap_with_spin_orbit_eV": 4.33}, "ground_state": {"method": "r²SCAN+rVV10", "program": "dft", "energy_above_hull_meV_per_atom": 295, "band_gap_eV": 3.26, "magnetic_order": "none"}, "notes_on_the_results": {"notes": ["Spin–orbit coupling doesn't change the gap in r²SCAN on this structure, and so is taken not to change HSE06's.", "The remaining notes are on the crystal's structure and ground state.", "Its volume ends 9% smaller than in the measured structure from which it began. The calculation leaves out thermal and zero-point expansion."]}, "run_times": {"this_property": ["HSE06 single point with band energies (46 atoms, 12 k-points, bands at 8 k-points): 57 s on 16 vCPUs (Intel Xeon).", "r²SCAN single point, 2 runs (46 atoms): 10 s (3×3×3 k-mesh) and 27 s (80 k-points) on 16 vCPUs (Intel Xeon).", "r²SCAN single point with band energies, 3 runs (46 atoms, 3×3×3 k-mesh): from 10 s (bands at 15 k-points) to 33 s (bands at 107 k-points) on 16 vCPUs (Intel Xeon), summing to 68 s.", "r²SCAN+SOC single point with band energies (46 atoms, 3×3×3 k-mesh, with a search for the band edges over many further k-points): 21 s on 16 vCPUs (AMD EPYC).", "Together these used 49 vCPU-minutes.", "Of these, the runs added for a study of the band edges with spin–orbit coupling (methods run: r²SCAN, r²SCAN+SOC) used 34 vCPU-minutes.", "A calculation may also rest on runs that weren't added for it."]}}